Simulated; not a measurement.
{"formula": "La2RhCuAu", "space_group": "P2_1/m", "property": "optical response and colour of a metal", "method": {"name": "r²SCAN", "program": "dft", "known_error": "In our tests on 21 metals, its reflectance near 633 nm missed the measured one by 4 percentage points in the median, but by 19 to 28 in copper, TiN and AuAl₂, and in an earlier test by 38 in VN."}, "notes": ["The spectrum is that of independent particles, without local fields or spin–orbit coupling. The free electrons' damping isn't calculated, but taken as 0.1 eV. The transitions between bands are smeared by 0.1 eV, and their lifetimes, which would smooth peaks and dips, are left out.", "A reflectance is a flat surface's at normal incidence, and the colour is that of its mirror reflection in daylight. They and ε are means over polarisations. The film is free-standing and has that mean ε, and the sunlight is AM1.5G. The sphere is far smaller than the wavelength, and a value for a range is a mean over photon energy.", "r²SCAN puts the filled d bands of Cu and Au too high, so any transitions from them begin too low, in a true metal by some tenths of an eV. r²SCAN misplaces the f levels of La, so the transitions from or to them are unreliable.", "The lowest plasmon is taken as the first energy at which ε₁ rises through zero with an ε₂ under 2, or under 5 if that zero is sharp. The strongest peak of energy loss can lie far higher. Over 8 eV ε₁ often grazes zero, so the plasmon can be many eV wide, and another zero could have counted. Its energy hasn't been tested against measurement."], "structure": {"cell": {"a": 7.254, "b": 4.336, "c": 7.702, "beta": 106.78}, "sites": [["La", "2e", 0.1429, 0.25, 0.3534], ["La", "2e", 0.2813, 0.25, 0.9416], ["Rh", "2e", 0.8679, 0.25, 0.9014], ["Cu", "2e", 0.5477, 0.25, 0.6499], ["Au", "2e", 0.6679, 0.25, 0.3447]], "relaxed_in": "r²SCAN", "starting_structure": "a calculated one from the Alexandria database"}, "values": {"unscreened_plasma_energy_of_free_electrons_eV": 2.96, "least_unscreened_plasma_energy_over_polarisations_eV": 2.78, "polarisation_of_plasmon_and_onset": "in the direction in which the crystal conducts best", "lowest_plasmon_eV": 10.83, "interband_onset_eV": null, "reflectance_percent": {"450 nm": 50, "550 nm": 52, "633 nm": 53, "650 nm": 53}, "permittivity_at_633_nm": {"ε1": 1.1, "ε2": 20}, "interband_ε2": {"0.5 eV": 72, "0.75 eV": 51, "1 eV": 35, "1.25 eV": 24, "1.5 eV": 20, "2 eV": 20, "3 eV": 14, "5 eV": 7.6}, "colour_CIELAB": {"L*": 77, "a*": 1, "b*": 2, "C*": 3}, "sunlight_absorbed_by_an_opaque_piece_percent": 43, "daylight_through_a_10_nm_film_percent": 25, "width_of_hyperbolic_range_eV": 0.0, "absorption_of_a_small_sphere_in_water_um2_per_um3": {"400 to 700 nm": 16, "700 to 1350 nm": 6.0}, "mean_interband_ε2_from_800_to_2500_nm": 38}, "ground_state": {"method": "r²SCAN", "program": "dft", "energy_above_hull_meV_per_atom": 75, "magnetic_order": "none"}, "notes_on_the_results": {"notes": ["The free electrons' plasma energy is 2.96 eV (3.1 at 28° from a, 2.9 along b and 2.8 at 45° from c). The plasmon is given for light polarised in the direction in which the crystal conducts best. That polarisation's ε₁ first rises through zero at 1.41 eV, but with an ε₂ of 19 that is too damped to count as a plasmon. The lowest zero that is sharp, or has little loss, is the plasmon at 10.83 eV.", "For light polarised in the direction in which the crystal conducts best, the ε₂ of the transitions between bands is already over 1 at 0.3 eV, the lowest energy that is looked at, so no onset is given. A clear window, in which it stays under 1 just above the plasmon, is looked for only where the plasmon lies under 5 eV.", "At 633 nm, by axis, ε is −1.1 + 21i along b, 1.0 + 18i at 43° from a and 3.5 + 22i at 26° from c. Depending on the polarisation, the reflectance runs from 51 to 55%, a contrast of 5 points by the unrounded values.", "The absorption of a small sphere of it in water has no strong, clear peak between 0.5 and 5 eV, but rises to 65 μm² per μm³ by 5 eV. The sphere's plasmon needs ε₁ near −3.5 and a small ε₂.", "From 1.41 eV to 2.91 eV, ε₁ is negative for one polarisation and positive for another, and that is the widest of several such stretches. But to count as hyperbolic it has to be larger in size than ε₂ in both, and no such range is 0.05 eV wide. Within that stretch it comes nearest at 2.69 eV, where ε is −2.5 + 15i nearly perpendicular to the ab plane and 2.4 + 15i at 3° from a."]}, "run_times": {"this_property": ["r²SCAN single point with independent-particle optics (10 atoms, 250 k-points, 202 bands, k·p interpolation between the k-points): 3.8 min on 4 vCPUs (AMD EPYC)."]}}